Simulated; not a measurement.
{"formula": "AlSb", "space_group": "F-43m", "property": "an insulator's quasiparticle gap, with spin–orbit coupling", "method": {"name": "G₀W₀ with spin–orbit coupling, starting from the crystal as relaxed in r²SCAN+rVV10", "program": "dft", "run_in": "G₀W₀ with spin–orbit coupling", "as_run": ["G₀W₀ from r²SCAN, by the DFT code, on the structure that r²SCAN+rVV10 relaxed in the DFT code, with the screening's full dependence on frequency and without phonons. Each band edge is then moved as spin–orbit coupling moves it in r²SCAN."], "by_quantity": ["band gap, least direct gap: G₀W₀ from r²SCAN, plus r²SCAN's shift by spin–orbit coupling"], "in_general": "One step of many-body perturbation theory corrects the band edges, usually r²SCAN's. With elements beyond Ni, each then moves as spin–orbit coupling moves it in r²SCAN. Excitons and phonons are left out. On 23 heavy-atom crystals it missed measured gaps by 0.2 eV on average and 0.9 at worst, mostly too wide. Beyond those, CsF's was 0.8 too narrow. Copper's filled d levels make gaps about 1 eV too narrow, probably partly because our basis is incomplete. The DFT code calculates the quasiparticle levels, and r²SCAN's with and without the coupling. Our own scripts extrapolate the first in plane waves and k-points, interpolate them onto the crystal's denser bands, and add the coupling's effect.", "caveats": ["No parameter was fitted to measurement, but r²SCAN is G₀W₀'s usual start here because it came nearest to measured gaps in tests, which may have included this crystal."]}, "notes": ["G₀W₀ from r²SCAN, by the DFT code, on the structure that r²SCAN+rVV10 relaxed in the DFT code, with the screening's full dependence on frequency and without phonons. Each band edge is then moved as spin–orbit coupling moves it in r²SCAN."], "values": {"band_gap_by_G₀W₀_plus_r²SCAN's_shift_by_spin–orbit_coupling_in_eV": 1.78, "least_direct_gap_by_G₀W₀_plus_r²SCAN's_shift_by_spin–orbit_coupling_in_eV": 2.32, "excess_of_the_least_direct_gap_over_the_band_gap_by_G₀W₀_plus_r²SCAN's_shift_by_spin–orbit_coupling_in_eV": 0.53}, "structure": {"cell": {"a": 6.159}, "sites": [["Al", "4a", 0, 0, 0], ["Sb", "4c", 0.25, 0.25, 0.25]], "relaxed_in": "r²SCAN+rVV10", "starting_structure": "a measured one from the Crystallography Open Database"}, "notes_on_the_results": {"notes": ["Band gap in G₀W₀, with spin–orbit coupling: 1.78 eV, indirect, from Γ to X. The least direct gap is 2.32 eV, at Γ. Without the coupling the band gap is 1.99 eV. The steps and the error that follow are of that gap.", "In r²SCAN without rVV10, G₀W₀'s two edge states lie 1.51 eV apart. With bare exact exchange in place of r²SCAN's exchange and correlation they would lie 6.1 eV apart, so screening takes back 4.1 eV. The quasiparticles' weights Z are 0.78 at the top and 0.79 at the bottom.", "Convergence: 512 k-points, with the screening and the empty bands cut off at 100 eV, give an unconverged 1.84 eV. Extrapolating the mesh, from 128 and 512 points, changes that by +0.01 eV. Extrapolating the basis, by runs with harder PAW files and cutoffs of up to 600 eV on a coarser mesh, changes it by +0.14 eV. The numerical error is about ±0.05 eV, mostly from the basis."], "on_the_method": {"caveats": ["The numerical error is about ±0.05 eV, mostly from the basis."], "uncertainty_of_the_calculation": {"band gap": "0.05 eV"}}}, "run_times": {"this_calculation": ["G₀W₀@r²SCAN quasiparticle energies with their ground state, 6 runs (2 atoms): from 2 s (2×2×2 k-mesh, 142 bands, 100 eV screening cutoff) to 3.9 min (2×2×2 k-mesh, 1,965 bands, 600 eV screening cutoff) on 4 vCPUs (Intel Xeon), summing to 8.9 min.", "r²SCAN+rVV10 single point with band energies, 2 runs (2 atoms, 6×6×6 k-mesh): 2 s (bands at 10 k-points) and 2 s (bands at 1 k-point) on 4 vCPUs (Intel Xeon).", "r²SCAN single point, 2 runs (2 atoms): 1 s (6×6×6 k-mesh) and 1 s (9×9×9 k-mesh) on 4 vCPUs (Intel Xeon).", "r²SCAN single point with band energies, 3 runs (2 atoms, 6×6×6 k-mesh): from 1 s (bands at 1 k-point) to 2 s (bands at 19 k-points) on 4 vCPUs (Intel Xeon), summing to 5 s.", "r²SCAN+SOC single point with band energies (2 atoms, 6×6×6 k-mesh, with a search for the band edges over many further k-points): 7 s on 4 vCPUs (Intel Xeon).", "Together these used 37 vCPU-minutes."]}}